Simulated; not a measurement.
{"formula": "CrNi4", "space_group": "I4/m", "property": "electron–phonon coupling and superconductivity", "method": {"name": "An attempt at harmonic phonons and their coupling to the electrons by linear response in r²SCAN, without spin–orbit coupling, and then at the isotropic Eliashberg equations, with an assumed μ* of 0.13, the conventional value (arXiv:cond-mat/9604124), which we take at the phonons' root mean square energy", "program": "dft", "known_error": "In our tests on 39 superconductors it gave 0.3 to 5.5 times the measured transition temperature, and typically 1.3 times, on 20 its λ was typically 1.5 times the value inferred from experiment, and a few metals that hardly superconduct, or don't, got transitions of up to 12 K."}, "notes": ["The remaining notes are on the crystal's structure and ground state.", "r²SCAN puts the magnetic metals Cr, Fe and Co too low in energy beside many of their compounds, so one that has been made can seem unstable, most of all where that element is among its competing phases.", "r²SCAN can give a metal moments that are too large, or that the real one lacks, and can choose the wrong order."], "caution": "Some of these results are doubtful; see the notes after them.", "values": {"electron_phonon_coupling_lambda": null, "superconducting_temperature_K": null}, "structure": {"cell": {"a": 5.565, "c": 3.491}, "sites": [["Cr", "2a", 0, 0, 0], ["Ni", "8h", 0.1982, 0.4007, 0]], "relaxed_in": "r²SCAN", "starting_structure": "a calculated one, made by putting other elements into a structure from the Materials Project or the Crystallography Open Database and relaxing it with the learned potential PET-OMat"}, "ground_state": {"method": "r²SCAN", "program": "dft", "energy_above_hull_meV_per_atom": 45, "magnetic_order": "antiferromagnetic"}, "notes_on_the_results": {"notes": ["No value is given. The ground state has moments, which a run in PBEsol didn't keep, and this calculation is of the crystal without them.", "The run's numbers follow all the same. They may be far off.", "The DFT code relaxed the crystal again in r²SCAN, where its volume is 3.0% smaller. Linear response gave its harmonic phonons and their coupling to the electrons, on a mesh that stands for a supercell 11 Å wide. The electrons' smearing of 0.4 eV, with which the phonons were calculated, can hide a weak charge-density wave. For the sums over the Fermi surface, the phonons and their coupling were interpolated onto a much denser mesh.", "Coupling: λ = 0.32, with 1.35 states per eV per atom at r²SCAN's Fermi level. The phonons that couple have a logarithmic mean of 24.2 meV and a root mean square of 26.3 meV, so λ⟨ω²⟩ = 224 meV². That product goes inversely as the mass of the atoms that move, so it weighs light atoms most, and compares the strength of scattering only between crystals of like masses. The highest phonon is 38.5 meV.", "Phonons under 25.5 meV give half of λ. By wavevector, the 42% of the zone that couples most strongly gives half. The three lowest of the 15 branches give 25%. By the atoms that move, Cr gives 0.07 and Ni gives 0.26.", "Transition: the isotropic Eliashberg equations give none down to 0.1 K with an assumed repulsion of μ* = 0.13, and 0.25 K with 0.10.", "The coupling makes the electrons 1 + λ = 1.32 times as heavy, and with that their heat capacity over the temperature is γ = 21.04 mJ/(mol K²) per formula unit. The bands alone give a plasma energy of E = 3.3 eV and a Fermi speed of v = 0.18 × 10⁶ m/s, in the mean over directions. With no isotropic transition, no gap, penetration depth or coherence length is given.", "With an eighth of the points on the mesh for the Fermi surface, λ comes out within 1%. The density of states on the mesh for the Fermi surface is 7% above the converged one, so λ is probably about as much too high. The figure that is given for the states at the Fermi level is the converged one, and not the mesh's. There were 2 runs, in which the phonons' mesh, the k-points and the Fermi surface's mesh stood for supercells of the following widths. At 11, 33 and 88 Å, the Fermi surface wasn't well resolved, and λ was 0.32. The run at 11, 33 and 121 Å gave this result. The phonons' own mesh wasn't refined."]}, "run_times": {"this_property": ["r²SCAN single point, 2 runs (5 atoms): 5 s (160 k-points) and 14 s (2,048 k-points) on 4 vCPUs (Intel Xeon).", "r²SCAN relaxation (5 atoms, 768 k-points, 6 steps): 26 s on 4 vCPUs (Intel Xeon).", "r²SCAN DFPT electron–phonon coupling with its ground state, Boltzmann resistivity and Eliashberg equations, 2 runs (5 atoms, 648 k-points, 24-point q-mesh): 21 min (12,288-point fine k- and q-mesh) and 31 min (31,944-point fine k- and q-mesh) on 60 vCPUs (Intel Xeon).", "Together these used 52 vCPU-hours."]}}